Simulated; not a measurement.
{"material": "amorphous SiO₂/largely crystalline HfO₂ with an oxide layer of 75% Tl and 25% Sc", "family": "dipole layers between amorphous silica and largely crystalline hafnia", "design": {"dopant": "Sc", "codopant": "Tl", "share": 75}, "added_cations_1e14_per_cm2": {"Sc": 1.81, "Tl": 5.44}, "method": "Learned potentials made this structure. NEP89 quenched the two films, and PET-MAD relaxed them, and then, with every mass set to 25 u, melted the middle of the stack at 5000 K, held it at 3200 K for 4.5 ps, cooled it to 1400 K in 9 ps and then to 100 K, and relaxed it. r²SCAN at 500 eV (PAW, Γ point, dipole correction) then relaxed it for up to 12 steps, towards 0.12 eV/Å. Atoms tagged 0 stayed where the potentials put them, and those tagged 2 moved as one body. The undoped stacks' and crystalline oxides' values were calculated beforehand in the DFT code, with the same PAW files. A threshold shift is the vacuum step of a blank, which is the same stack with a layer of HfO₂, less this stack's.", "check_against_measurements": "This method missed its check: for six elements, differences between mean shifts were 0.32 V off, where 0.25 was allowed and predicting no change gives 0.44. That supports a large change's direction, and not its size. The other quantities are unchecked. Measured with Sc alone, in other stacks: −0.05 V for a whole film of its oxide, with fixed charge taken out (Adachi et al., ECS Transactions 11(4), 157, 2007). No measured shift was compared for Tl.", "limits": "There is no silicon channel, gate metal or fixed charge, and the layer was put at the interface by hand. The potentials have no explicit long-range electrostatics. PET-MAD's energies favour large dipoles more than r²SCAN's do, so it probably exaggerates differences between layers. The slab's free faces can set its gap. The melt's height is fixed by an assumed volume for each oxide, which the added thickness mostly repeats.", "note": "This is one small glass. Its step scatters from glass to glass by 0.6 to 1.2 V, depending on the layer, so only the mean of many is a prediction. A state's shares are as the DFT code divides it among the atoms, and another division would give other shares.", "zero_of_the_shifts": "The blank only adds HfO₂ to HfO₂, which should shift nothing, yet its vacuum step lies 0.26 ± 0.05 V from that of the stack with no layer, for an unknown cause. So the zero of these shifts is unsure by about that much, and those from the blank were mostly more negative than the measured ones.", "threshold_shift_of_all_cells_V": {"mean": -1.043, "standard_error": 0.072, "cells": 125, "mean_from_the_stack_with_no_layer": -0.776}, "r2SCAN": {"vacuum_step_hafnia_less_silica_eV": -0.778, "slab_gap_eV": 3.012, "highest_filled_state_shares": {"Si": 0.03, "O": 0.65, "Hf": 0.01, "Sc": 0.01, "Tl": 0.31}, "lowest_empty_state_shares": {"Si": 0.01, "O": 0.3, "Hf": 0.03, "Sc": 0.06, "Tl": 0.6}, "threshold_shift_V": -1.364, "largest_force_left_eV_per_angstrom": 0.118, "dopants": {"Sc": {"effective_coordination_number": 4.39, "oxygen_bond_angstrom": 2.041, "share_of_its_oxygens_on_Si": 0.25, "share_of_its_oxygens_on_Hf": 0.75}, "Tl": {"effective_coordination_number": 3.75, "oxygen_bond_angstrom": 2.673, "share_of_its_oxygens_on_Si": 0.79, "share_of_its_oxygens_on_Hf": 0.21}}, "Si_O_Si_bridges": 46, "oxygens_on_one_Si": 5, "O_O_bonds": 0}, "structure_from_the_learned_potentials": {"cell_angstrom": [10.5, 10.5, 29.0], "elements": "Si Si O O O Si O Si Si O O Si O O Si O O O O O O Si O O Si Si Si Si O O O Si O O O O Si O Si O O O O O Si O O O Si O O Si O Si O O Si O O O Si O Si O O O O O Si O Si O Hf O Hf O O O O O O O O O Hf Hf Hf Hf O O O O O O O Hf Hf Hf O O O O O Hf Hf O O O O Hf O Hf O O O Hf O Hf Hf O Hf O O Hf O O O O Hf Hf Hf O Hf O O O O O Hf O Hf O O O Sc O Sc Tl O O Tl Tl O Tl O Tl O Tl", "tags": "11010011101110000100101101000010011000100000001101111100010111110011101111111111112121212122211211222122222122221212212212121221212111212111122211111111111111", "positions_angstrom": [[8.74, 5.69, 12.807], [5.728, 7.519, 9.566], [6.332, 1.3, 5.269], [8.236, 2.913, 11.667], [5.314, 8.679, 8.476], [4.929, 1.329, 6.122], [2.776, 0.308, 12.214], [7.819, 4.152, 10.684], [1.148, 0.199, 12.33], [9.841, 3.925, 6.996], [6.284, 4.589, 11.262], [6.304, 0.519, 12.342], [0.788, 3.854, 11.444], [1.359, 10.039, 5.515], [8.41, 9.022, 7.463], [3.289, 8.158, 5.696], [5.456, 6.79, 6.492], [9.73, 6.951, 13.178], [3.045, 9.826, 7.708], [9.927, 9.384, 7.034], [4.467, 6.653, 10.096], [8.284, 3.799, 7.458], [2.802, 2.29, 10.495], [0.617, 0.728, 13.737], [10.483, 0.13, 6.161], [10.308, 7.866, 11.911], [7.74, 1.018, 6.043], [6.879, 6.454, 7.187], [4.402, 2.863, 6.203], [0.426, 1.409, 7.031], [0.568, 1.161, 11.114], [3.821, 6.833, 6.475], [3.861, 0.31, 5.432], [5.091, 1.542, 11.836], [7.209, 6.105, 13.201], [8.003, 7.577, 6.858], [0.567, 2.962, 7.422], [3.082, 6.84, 7.953], [1.166, 2.568, 10.492], [7.867, 2.301, 7.03], [8.279, 9.181, 9.055], [9.19, 0.723, 5.29], [6.716, 6.516, 8.806], [3.444, 5.372, 5.848], [4.472, 10.071, 8.482], [1.948, 3.514, 6.848], [8.66, 2.324, 14.95], [4.133, 10.493, 9.991], [2.856, 9.693, 6.078], [9.099, 4.314, 13.578], [8.725, 5.432, 11.189], [3.454, 5.793, 9.133], [6.526, 8.124, 10.807], [6.097, 4.899, 12.894], [8.104, 3.951, 9.049], [0.556, 2.949, 9.04], [3.469, 4.04, 6.798], [9.003, 8.682, 11.446], [7.447, 10.14, 6.825], [5.648, 9.816, 13.153], [8.05, 2.831, 13.406], [0.851, 9.067, 12.259], [1.371, 5.416, 11.416], [0.498, 6.767, 10.951], [3.98, 4.497, 8.303], [5.157, 0.792, 7.656], [2.33, 5.291, 10.114], [7.155, 0.093, 10.996], [3.714, 1.082, 11.121], [7.414, 4.981, 6.762], [7.756, 9.176, 10.571], [4.784, 5.346, 13.715], [7.679, 6.766, 19.565], [0.723, 8.092, 18.092], [7.77, 1.415, 19.604], [5.966, 5.538, 19.851], [5.991, 0.318, 19.531], [4.841, 5.594, 17.556], [7.698, 8.259, 18.083], [6.065, 0.063, 16.319], [9.454, 2.796, 20.062], [0.616, 2.819, 18.071], [2.464, 9.717, 23.723], [5.961, 8.063, 19.994], [2.462, 3.033, 22.197], [2.298, 4.015, 18.154], [5.961, 8.282, 22.203], [9.508, 9.387, 18.466], [4.212, 6.878, 21.717], [6.041, 2.772, 20.033], [9.464, 9.713, 23.727], [7.712, 9.4, 21.91], [2.461, 1.657, 23.67], [9.463, 8.051, 20.025], [2.762, 4.304, 16.214], [4.214, 0.367, 23.294], [2.438, 9.407, 18.534], [9.459, 4.176, 18.519], [2.462, 6.907, 23.672], [0.712, 9.4, 21.907], [0.715, 6.879, 21.716], [4.152, 3.065, 18.311], [0.712, 4.15, 21.904], [5.962, 3.034, 22.197], [7.713, 0.366, 23.296], [2.46, 4.465, 23.724], [7.711, 6.88, 21.716], [2.6, 5.586, 19.413], [4.211, 1.629, 21.713], [7.713, 5.617, 23.296], [0.715, 1.628, 21.711], [9.463, 3.032, 22.197], [9.497, 5.562, 19.942], [5.964, 4.461, 23.726], [3.92, 0.236, 17.96], [4.212, 5.617, 23.298], [7.714, 1.628, 21.712], [5.928, 9.495, 18.045], [0.713, 5.616, 23.295], [9.463, 6.904, 23.67], [0.716, 1.441, 19.607], [4.213, 4.151, 21.909], [2.49, 8.026, 20.045], [9.463, 8.282, 22.201], [9.478, 0.239, 19.961], [4.216, 9.403, 21.906], [9.462, 1.652, 23.666], [0.553, 5.326, 17.937], [2.464, 8.283, 22.2], [4.16, 1.51, 19.577], [0.713, 0.367, 23.293], [0.736, 0.053, 18.049], [4.355, 6.741, 19.436], [7.809, 2.805, 18.069], [5.962, 9.711, 23.731], [4.215, 8.247, 18.02], [9.463, 4.463, 23.724], [2.36, 2.784, 20.021], [6.054, 4.091, 18.363], [8.105, 0.308, 17.829], [0.755, 6.676, 19.538], [5.964, 1.651, 23.664], [7.713, 4.151, 21.907], [5.96, 6.902, 23.672], [7.281, 1.758, 16.32], [5.906, 3.301, 16.365], [4.618, 4.693, 15.722], [3.66, 7.57, 12.703], [7.412, 1.228, 13.298], [6.6, 3.575, 13.68], [6.393, 8.319, 14.746], [1.244, 6.322, 15.27], [7.802, 5.324, 18.06], [4.006, 0.938, 15.325], [2.434, 0.267, 19.991], [0.841, 3.141, 14.373], [1.967, 5.737, 12.849], [9.265, 10.299, 14.72]]}, "structure_after_r2SCAN": {"cell_angstrom": [10.5, 10.5, 29.0], "elements": "Si Si O O O Si O Si Si O O Si O O Si O O O O O O Si O O Si Si Si Si O O O Si O O O O Si O Si O O O O O Si O O O Si O O Si O Si O O Si O O O Si O Si O O O O O Si O Si O Hf O Hf O O O O O O O O O Hf Hf Hf Hf O O O O O O O Hf Hf Hf O O O O O Hf Hf O O O O Hf O Hf O O O Hf O Hf Hf O Hf O O Hf O O O O Hf Hf Hf O Hf O O O O O Hf O Hf O O O Sc O Sc Tl O O Tl Tl O Tl O Tl O Tl", "tags": "11010011101110000100101101000010011000100000001101111100010111110011101111111111112121212122211211222122222122221212212212121221212111212111122211111111111111", "positions_angstrom": [[8.8, 5.837, 12.746], [5.744, 7.527, 9.566], [6.332, 1.3, 5.269], [8.34, 3.039, 11.576], [5.314, 8.679, 8.476], [4.929, 1.329, 6.122], [2.809, 0.413, 12.209], [7.874, 4.279, 10.636], [1.174, 0.306, 12.357], [9.841, 3.925, 6.996], [6.352, 4.719, 11.191], [6.334, 0.635, 12.27], [0.811, 3.936, 11.438], [1.359, 10.039, 5.515], [8.41, 9.022, 7.463], [3.289, 8.158, 5.696], [5.456, 6.79, 6.492], [9.791, 7.082, 13.142], [3.045, 9.826, 7.708], [9.927, 9.384, 7.034], [4.484, 6.662, 10.087], [8.284, 3.799, 7.458], [2.808, 2.353, 10.454], [0.662, 0.814, 13.766], [10.483, 0.13, 6.161], [10.36, 7.982, 11.87], [7.74, 1.018, 6.043], [6.879, 6.454, 7.187], [4.402, 2.863, 6.203], [0.426, 1.409, 7.031], [0.58, 1.246, 11.138], [3.821, 6.833, 6.475], [3.861, 0.31, 5.432], [5.112, 1.639, 11.756], [7.276, 6.257, 13.149], [8.003, 7.577, 6.858], [0.567, 2.962, 7.422], [3.082, 6.84, 7.953], [1.173, 2.64, 10.501], [7.867, 2.301, 7.03], [8.279, 9.181, 9.055], [9.19, 0.723, 5.29], [6.716, 6.516, 8.806], [3.444, 5.372, 5.848], [4.472, 10.071, 8.482], [1.948, 3.514, 6.848], [8.774, 2.482, 14.769], [4.128, 10.516, 9.986], [2.856, 9.693, 6.078], [9.163, 4.461, 13.486], [8.77, 5.575, 11.121], [3.465, 5.8, 9.131], [6.538, 8.148, 10.807], [6.168, 5.06, 12.812], [8.104, 3.951, 9.049], [0.556, 2.949, 9.04], [3.469, 4.04, 6.798], [9.027, 8.786, 11.444], [7.447, 10.14, 6.825], [5.676, 9.975, 13.157], [8.13, 2.979, 13.266], [0.9, 9.175, 12.217], [1.392, 5.503, 11.416], [0.541, 6.869, 10.917], [3.98, 4.497, 8.303], [5.157, 0.792, 7.656], [2.328, 5.33, 10.102], [7.139, 0.133, 10.931], [3.721, 1.154, 11.078], [7.414, 4.981, 6.762], [7.762, 9.211, 10.565], [4.835, 5.582, 13.528], [7.846, 7.661, 19.327], [0.883, 8.995, 17.858], [7.952, 2.331, 19.389], [6.123, 6.461, 19.593], [6.172, 1.253, 19.319], [4.908, 6.404, 17.316], [7.873, 9.129, 17.86], [6.27, 0.721, 16.094], [9.62, 3.72, 19.838], [0.757, 3.715, 17.85], [2.634, 10.648, 23.483], [6.111, 8.988, 19.746], [2.632, 3.964, 21.958], [2.436, 4.907, 17.984], [6.131, 9.213, 21.964], [9.68, 10.288, 18.251], [4.382, 7.81, 21.478], [6.222, 3.702, 19.792], [9.633, 10.644, 23.488], [7.882, 10.332, 21.671], [2.631, 2.588, 23.43], [9.636, 8.966, 19.797], [2.761, 5.046, 16.005], [4.384, 1.299, 23.055], [2.602, 10.315, 18.295], [9.617, 5.081, 18.294], [2.632, 7.838, 23.433], [0.882, 10.331, 21.668], [0.885, 7.81, 21.477], [4.299, 3.953, 18.088], [0.882, 5.081, 21.665], [6.132, 3.965, 21.958], [7.883, 1.297, 23.056], [2.63, 5.396, 23.484], [7.881, 7.812, 21.477], [2.746, 6.5, 19.222], [4.381, 2.56, 21.474], [7.883, 6.548, 23.057], [0.885, 2.56, 21.472], [9.632, 3.964, 21.958], [9.645, 6.479, 19.706], [6.134, 5.393, 23.487], [4.151, 1.084, 17.77], [4.382, 6.548, 23.059], [7.884, 2.56, 21.473], [6.061, 10.345, 17.905], [0.883, 6.547, 23.056], [9.633, 7.835, 23.431], [0.877, 2.344, 19.379], [4.383, 5.082, 21.67], [2.65, 8.952, 19.805], [9.632, 9.214, 21.962], [9.654, 1.15, 19.74], [4.386, 10.334, 21.666], [9.632, 2.584, 23.426], [0.716, 6.231, 17.722], [2.634, 9.214, 21.961], [4.335, 2.404, 19.345], [0.883, 1.299, 23.054], [0.899, 0.96, 17.824], [4.491, 7.621, 19.202], [8.0, 3.688, 17.832], [6.132, 10.642, 23.492], [4.363, 9.091, 17.767], [9.633, 5.394, 23.485], [2.511, 3.7, 19.792], [6.236, 4.977, 18.128], [8.251, 1.179, 17.644], [0.911, 7.594, 19.308], [6.134, 2.582, 23.425], [7.883, 5.082, 21.668], [6.13, 7.833, 23.433], [7.375, 2.465, 16.187], [6.069, 4.088, 16.204], [4.638, 5.31, 15.589], [3.746, 7.838, 12.509], [7.462, 1.381, 13.152], [6.668, 3.711, 13.567], [6.522, 8.519, 14.85], [1.47, 7.056, 15.064], [7.956, 6.22, 17.818], [4.273, 1.278, 14.821], [2.604, 1.187, 19.743], [0.901, 3.322, 14.484], [1.979, 5.849, 12.84], [9.152, 10.499, 14.619]]}, "run_times": ["melt and quench of 2 cells with the learned potential PET-MAD, 64 runs (158 atoms): 2,250 to 5,019 s each on 4 vCPUs (AMD EPYC, Intel Xeon).", "r²SCAN relaxation, 125 runs (158 atoms): 89 to 966 s each on 16 vCPUs (AMD EPYC, Intel Xeon).", "HSE06 single point, 4 runs (158 atoms): 521 to 695 s each on 16 vCPUs (AMD EPYC, Intel Xeon)."]}